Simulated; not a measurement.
{"formula": "Sn6Br5Cl7", "space_group": "Amm2", "property": "orbital make-up of the electronic states", "method": {"name": "r²SCAN+rVV10, with Löwdin's projections of the states", "program": "our DFT code", "known_error": "In our tests on 61 crystals, our DFT code and VASP agreed within 0.05 eV on a centre and 1 point on a share nine times in ten, but another choice of orbitals often changes a share by 10 to 60% of itself, and typically moves a centre by 0.1 eV, or by 0.3 for an early metal's d and 0.7 for a metal's p."}, "notes": ["Our DFT code projects the states on free atoms' orbitals, made orthogonal by Löwdin's method, and our own script averages over energy, so counts and shares are approximate.", "A shell's centre is the mean energy of the middle 80% of its filled states, over all its element's atoms, and its marks are the means around their 10% and 90% points. Its count includes its share of the bonds, so a formally empty shell has one too.", "Energies are from the valence-band top, and states are counted down to −17 eV. A shell may have gaps between its marks, so its centre is a mean and needn't be a level. Weight in a distant band can pull a mark far out, and the centre too.", "The shares of the highest filled and the lowest empty state are means over any states that are degenerate with them. Those within 0.3 eV can differ, since a flatter band nearby can outweigh that state.", "The rest of the states lies in shells that aren't named, such as most elements' outer s, or in no orbital, as between the atoms.", "These states are calculated without spin–orbit coupling, which would split Br 4p and Sn 5p.", "The remaining notes are on the crystal's structure and ground state.", "The gap of a halide in r²SCAN+rVV10 is typically 25 to 35% too narrow, by our tests."], "structure": {"cell": {"a": 13.186, "b": 9.206, "c": 9.817}, "sites": [["Sn", "2a", 0, 0, 0], ["Sn", "2b", 0.5, 0, 0.4929], ["Sn", "4c", 0.1635, 0, 0.4782], ["Sn", "4c", 0.3327, 0, 0.986], ["Br", "2a", 0, 0, 0.6694], ["Br", "4c", 0.3087, 0, 0.6905], ["Br", "4c", 0.3515, 0, 0.2872], ["Cl", "2a", 0, 0, 0.2641], ["Cl", "4e", 0.5, 0.196, 0.9637], ["Cl", "8f", 0.1673, 0.1964, 1.0092]], "relaxed_in": "r²SCAN+rVV10", "starting_structure": "a calculated one from the Alexandria database"}, "values": {"filled_shells": {"Sn 5s": {"electrons_per_atom": 1.9, "centre_eV": -5.12, "lower_mark_eV": -8.0, "upper_mark_eV": -0.6}, "Sn 5p": {"electrons_per_atom": 1.4, "centre_eV": null, "lower_mark_eV": null, "upper_mark_eV": -2.1}, "Br 4p": {"electrons_per_atom": 5.4, "centre_eV": -2.54, "lower_mark_eV": -4.6, "upper_mark_eV": -1.2}, "Cl 3p": {"electrons_per_atom": 5.4, "centre_eV": -3.07, "lower_mark_eV": -5.0, "upper_mark_eV": -1.6}}, "shares_within_0.3_eV_of_the_valence_band_top_percent": {"Sn 5s": 34, "Br 4p": 31, "Cl 3p": 28, "Sn 5p": 4, "the rest": 2}, "shares_within_0.3_eV_of_the_conduction_band_bottom_percent": {"Sn 5p": 82, "Cl 3p": 3, "Br 4p": 2, "Sn 5s": 1, "the rest": 13}, "shares_of_the_highest_filled_state_percent": {"Sn 5s": 36, "Br 4p": 31, "Cl 3p": 28, "Sn 5p": 4, "the rest": 2}, "shares_of_the_lowest_empty_state_percent": {"Sn 5p": 86, "Cl 3p": 1, "the rest": 12}}, "ground_state": {"method": "r²SCAN+rVV10", "program": "our DFT code", "energy_above_hull_meV_per_atom": 84, "magnetic_order": "none"}, "notes_on_the_results": {"notes": ["Part of Sn 5p lies far down, among the s bands, which pull its lower mark down to −15.2 eV, and can pull its centre too, which comes out at −5.10 eV, so neither is given as a value."]}, "run_times": {"this_property": ["Our DFT code, r²SCAN+rVV10 single point with density of states (18 atoms, 48 k-points, 405-point k-mesh for the density of states): 89 s on 16 vCPUs (Intel Xeon)."]}}